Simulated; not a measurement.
{"property": "capture of carriers at a defect's level", "host": "monoclinic HfO₂", "formula": "HfO2", "space_group": "P2_1/c", "defect": "Si on a site of Hf next to an interstitial F", "symbol": "Si_Hf–F_i", "level": "(-1/-2)", "method": "Every value is calculated by DFT, and not measured, in our plane-wave PAW DFT code. Each is under its method's name: the screened hybrid HSE06; DD-r²SCAN, which is r²SCAN with a share of 1/ε∞ = 0.22 of unscreened exact exchange; the middle-range hybrid HISS; or plain r²SCAN, whose gap is too narrow. The cell has 144 sites, on r²SCAN's lattice, with one mean-value k-point and smooth cutoffs centred on 510 eV (HSE06 and HISS) and 570 eV (DD-r²SCAN and r²SCAN). Each charge's start came from a search of many sites, shapes and spins in r²SCAN and HSE06, on an earlier build. HSE06 relaxed those starts. To find two states that a downhill path joins, one charge's structure is then given the other charge and relaxed. Each method relaxed both states at those spins, and followed each along the line through the minima, with closed shells kept unpolarised. Lower electronic states were searched for at both minima's structures, and not at the other points. The points take a looser SCF tolerance than the default, which moved a test's energy by under 0.2 meV. Where the carrier leaves its orbital on the defect, the difference of the two curves is extended as a straight line. Levels have Kumagai and Oba's correction (Phys. Rev. B 89, 195205), and count from that method's own band edges. The ions beyond the cell are added, as a second vibration that a point charge displaces, to the relaxation energies, Huang–Rhys factors, light, barriers and cross-sections. Cross-sections follow Alkauskas, Yan and Van de Walle (Phys. Rev. B 90, 075202), on each method's anharmonic curves. All take HSE06's electron–phonon coupling with the bands within 26 meV of the edge, uncorrected for the cell's charge, and a point charge's Sommerfeld factor at HSE06's harmonic mean mass. That analysis is by our own code. There is no spin–orbit coupling, dispersion term, vibrational entropy or narrowing of the gap by vibrations.", "lab_check": {"result": "This kind missed most of the marks that were set before it was compared with measurements. Only its levels passed. The figures are HSE06's, mostly for Si, Ge and GaN, and no gate oxide or silicon nitride was checked.", "levels": "Passed in HSE06 and DD-r²SCAN, and missed in the other two. 55 of 57 were found, and missed by 0.13 eV on average (10% of the gap), and by up to 0.67. DD-r²SCAN's missed by 0.13, HISS's by 0.18 and r²SCAN's by 0.28. Differences within a host missed by 0.14 eV, which is 90% of their mean size, though those over 0.2 eV had the right sign in 93% of pairs. The only three in oxides (Ga₂O₃ and ZnO) were all about 0.4 eV too shallow (34 to 71% of their depth). HSE06's gaps of GaN and AlN are 8% too narrow, and the other hybrids' 5 to 16% too wide. Oxides' gaps may be further off.", "relaxation_energies": "Missed. 20 were too large by 0.17 eV on average (53% of the measured mean), as an offset and not a factor, and the other hybrids' were larger still. In GaN about 0.07 eV of that comes from how the measured ones are defined. Changes within a host were good to 28%, and those over 0.1 eV had the right sign in 96% of pairs. Ten phonon energies were 37% too low, largely as they leave out the ions beyond the cell.", "light": "Missed. All 16 energies were too low, by 0.45 eV on average (17%; DD-r²SCAN's missed by 12% and HISS's by 11%) and by up to 1.3 in ZnO, though changes over 0.2 eV within a host all had the right sign. Ten widths in GaN were within 11% on average, but their order was unreliable.", "cross_sections": "Missed badly. 30 of 44 got a value. The 16 that release under three times their relaxation energy were off by a median factor of 10, and by up to 10⁵. The other 14 were off by a median factor of about 6,000, and by up to 10¹⁰ or more, nearly all too low, as were all 7 at attractive centres.", "barriers": "Missed. The cross-sections' own had a value for only 11, which missed by 0.02 eV on average, or as much as their size. Of the 16 classical barriers on the curves, 8 were under 0.1 eV, and the rest were 0.12 to 2.3 eV. So a high barrier or a small cross-section here doesn't show that the real capture is slow."}, "known_error": "A random sample, of 69 levels of 25 defects, was repeated in HSE06 in a cell about twice as large, at one k-point. In gaps over 2 eV the levels moved by 0.3% of the gap on average, the relaxation energies by 1.5% of their mean and the barriers by 5% of theirs. In narrower gaps those were 1.3%, 7% and 27%, the last mostly in a few cases. Cross-sections typically moved under twofold, but at worst by over 10⁵ (in Ge). By the later, fuller set of those repeats, about one in nine distances between the minima, and one in seven Huang–Rhys factors, moved by 10% or more. Searching 26 crossings in all coordinates changed their barriers by about 20% of their mean, and lowered 5 by over 0.1 eV. In a small cell, VASP's HSE06 repeated 172 sums of the two relaxation energies to 0.3% of their mean in the wider gaps, and to 0.5% in the narrower. In one more it ended in another electronic state, and was 55% higher. A barrier that rests on an extended curve is rough. Searching 61 defects again, with three times the random moves, found a lower state at 7 of their 183 stable charges (4%).", "definitions": "Q is the mass-weighted distance along the straight line from the higher charge's minimum (x = 0) to the lower's (x = 1). A charge's relaxation energy is its energy at the other's structure above its own minimum. Its phonon energy is from the cell's curvature along Q about that minimum, and its Huang–Rhys factor counts the phonons in its relaxation. A barrier on the curves is the least classical energy at which the two states meet, with the carrier at its band's edge. Tunnelling or a crossing off the line can make a real activation energy far lower, and a repulsive centre's field adds to it. Marcus's is (released − λ)²/4λ, for the mean relaxation energy λ, where the two are within twofold. A capture is inverted if it releases more than the final charge's relaxation energy. Light's energies are vertical ones, between the level and that band's edge. They're given where they lie in the gap and both charges keep the carrier on the defect, and don't show that it glows. A width is at half height, for a Gaussian. It takes one vibration along the line for all those in the cell, and so is narrower than they would give wherever soft and stiff ones both take part. A cross-section is for direct capture by many phonons alone, into one final structure, and is the coefficient over √(3kT/m), with the density-of-states mass. It leaves out capture through excited or hydrogen-like states, other vibrations, Auger capture and light, so a real one can be far larger. The carrier is taken to be in its band, though many oxides trap holes by themselves. A host's atom between the sites, with an empty site beside it, has sometimes just swung aside by about 1 Å, with its bonds whole. A small v is a vacancy.", "notes_with_values_in_HSE06_unless_they_name_another_method": ["In this host HSE06 traps a hole with no defect, about 0.11 eV from its band's edge. So a defect binds one only by as much as its level is deeper than that.", "Some of these results are doubtful; see the notes after them."], "band_gap_eV": {"HSE06": 5.72, "DD-r²SCAN": 6.58, "HISS": 6.58, "r²SCAN": 4.59}, "level_above_valence_band_eV": {"HSE06": 4.9, "DD-r²SCAN": 5.3, "HISS": 5.56, "r²SCAN": 4.0}, "distance_between_the_minima_u½Å": {"HSE06": 5.63, "DD-r²SCAN": 5.78, "HISS": 5.74, "r²SCAN": 5.58}, "longest_move_of_an_atom_Å": {"HSE06": 0.72, "DD-r²SCAN": 0.74, "HISS": 0.74, "r²SCAN": 0.72}, "part_of_each_relaxation_energy_from_ions_beyond_the_cell_eV": 0.28, "states": [{"charge": -1, "net_spin_μB": 0, "structure_in_HSE06": "One F lies between the sites, with 3 Hf at 2.12 to 2.54 Å and 6 O at 2.28 to 2.61 Å. One Si lies 0.79 Å from a 7-fold site of Hf, with 4 O at 1.62 to 1.70 Å. Those two atoms are 3.65 Å apart.", "relaxation_energy_eV": {"HSE06": 2.27, "DD-r²SCAN": 2.38, "HISS": 2.5, "r²SCAN": 2.04}, "phonon_energy_meV": {"HSE06": 52, "DD-r²SCAN": 54, "HISS": 55, "r²SCAN": 51}, "Huang_Rhys_factor": {"HSE06": 41.0, "DD-r²SCAN": 42.0, "HISS": 44.0, "r²SCAN": 38.0}}, {"charge": -2, "net_spin_μB": 1, "structure_in_HSE06": "One F lies between the sites, with 3 Hf at 2.10 to 2.51 Å and 6 O at 2.25 to 2.54 Å. One Si lies 0.68 Å from a 7-fold site of Hf, with 3 O at 1.65 to 1.69 Å. Those two atoms are 3.33 Å apart.", "relaxation_is_a_rough_one_from_an_extended_curve_in": "HSE06, DD-r²SCAN, HISS and r²SCAN", "relaxation_energy_eV": {"HSE06": 2.01, "DD-r²SCAN": 2.31, "HISS": 2.45, "r²SCAN": 1.78}, "phonon_energy_meV": {"HSE06": 27, "DD-r²SCAN": 27, "HISS": 28, "r²SCAN": 26}, "Huang_Rhys_factor": {"HSE06": 68.0, "DD-r²SCAN": 77.0, "HISS": 81.0, "r²SCAN": 61.0}}], "electron_capture": {"reaction": "Si_Hf–F_i(-1) + e⁻ → Si_Hf–F_i(-2)", "centre": "repulsive", "energy_released_eV": {"HSE06": 0.82, "DD-r²SCAN": 1.28, "HISS": 1.01, "r²SCAN": 0.59}, "barrier_rests_on_an_extended_curve_in": "HSE06, DD-r²SCAN, HISS and r²SCAN", "Marcus's_barrier_eV": {"HSE06": 0.2, "DD-r²SCAN": 0.12, "HISS": 0.22, "r²SCAN": 0.23}, "absorbed_light_that_frees_the_carrier_eV": {"HSE06": 3.09, "DD-r²SCAN": 3.66, "HISS": 3.51, "r²SCAN": 2.63}, "direct_multiphonon_cross_section_at_300_K_cm²": {"HSE06": 2.4e-22, "DD-r²SCAN": 2.3e-20, "HISS": 2.8e-23, "r²SCAN": 4.1e-23}, "its_range_among_the_hybrids_in_decades": 2.9, "in_HSE06": {"coupling_eV_per_u½Å": 0.016, "coupling_taken_at": "Si_Hf–F_i(-2)", "Sommerfeld_factor_at_300_K": 0.009, "coefficient_at_300_K_cm³_per_s": 2.3e-15, "cross_section_cm²": {"150 K": "under 1e-24", "450 K": 2.4e-20}, "its_activation_energy_near_300_K_eV": 0.34}}, "hole_capture": {"reaction": "Si_Hf–F_i(-2) + h⁺ → Si_Hf–F_i(-1)", "centre": "attractive", "energy_released_eV": {"HSE06": 4.9, "DD-r²SCAN": 5.3, "HISS": 5.56, "r²SCAN": 4.0}, "barrier_on_the_curves_eV": {"HSE06": "not found, as the level stops moving", "DD-r²SCAN": "not found, as the level stops moving", "HISS": "not found, as the level stops moving", "r²SCAN": "not found, as the level stops moving"}, "Marcus's_barrier_eV": {"HSE06": 0.89, "DD-r²SCAN": 0.93, "HISS": 0.96, "r²SCAN": 0.57}, "emitted_light_eV": {"HSE06": 2.63, "DD-r²SCAN": 2.92, "HISS": 3.07, "r²SCAN": 1.95}, "its_width_at_0_K_eV": {"HSE06": 0.42, "DD-r²SCAN": 0.42, "HISS": 0.43, "r²SCAN": 0.41}, "no_cross_section": "The curves give none."}, "agreement_between_methods": {"the_level_lies": {"in the gap's upper half": "HSE06, DD-r²SCAN, HISS and r²SCAN"}, "the_electron's_capture_is": {"not inverted": "HSE06, DD-r²SCAN, HISS and r²SCAN"}, "the_hole's_capture_is": {"inverted": "HSE06, DD-r²SCAN, HISS and r²SCAN"}, "range_of_λ_among_the_hybrids_as_percent_of_its_mean": 14}, "atoms_in_HSE06": {"orbital_that_takes_the_carrier": "By Löwdin's projections at x = 0.43 and one k-point, which can make like atoms differ, it has 53% on Si1 (mostly s), 7% on O4 (mostly p) and 6% on O2 (mostly p), and 3% on the half of the atoms that is furthest from the defect.", "bonds_and_near_distances_that_change_most_Å_from_-1_to_-2": ["O4–Si1 1.697 → 2.710", "O4–Hf6 2.555 → 2.160", "Hf4–O4 2.398 → 2.127", "Hf1–O2 2.354 → 2.145", "Hf5–O4 2.260 → 2.068", "Hf7–O10 2.365 → 2.236"], "columns": "atom | place at x = 0, in Å from the defect's middle | move to x = 1, in Å | moments at x = 0 and 1, in μB | Bader charges likewise", "nearest_atoms": ["F1 | -0.72 1.57 -0.58 | 0.10 -0.06 0.11 | 0.00 0.00 | -0.81 -0.81", "Si1 | 0.72 -1.57 0.58 | -0.16 0.26 0.27 | 0.00 0.57 | 3.28 2.51", "O1 | 0.11 -2.66 1.63 | -0.05 -0.01 0.01 | 0.00 0.05 | -1.55 -1.55", "O2 | -0.28 -0.30 0.73 | -0.49 -0.05 0.20 | 0.00 0.06 | -1.54 -1.54", "O3 | 0.20 -2.01 -0.92 | 0.18 0.24 0.16 | 0.00 0.05 | -1.52 -1.53", "O4 | 2.31 -2.02 0.19 | 0.57 -0.26 -0.36 | 0.00 0.03 | -1.56 -1.38", "Hf1 | -1.62 1.54 1.34 | -0.04 0.02 0.02 | 0.00 0.01 | 2.80 2.80", "Hf2 | -1.24 -0.53 -1.27 | -0.03 0.00 0.02 | 0.00 0.01 | 2.77 2.77", "O5 | 0.20 0.43 -2.33 | -0.05 0.04 0.00 | 0.00 0.00 | -1.34 -1.34", "O6 | -2.45 3.07 0.01 | 0.01 -0.01 -0.02 | 0.00 0.00 | -1.39 -1.40", "O7 | -2.83 0.44 -0.22 | -0.06 0.03 -0.05 | 0.00 0.00 | -1.41 -1.40", "O8 | 0.55 3.61 -1.00 | 0.00 -0.02 0.00 | 0.00 0.00 | -1.35 -1.35", "Hf3 | 1.54 1.95 -1.67 | 0.00 -0.03 0.00 | 0.00 0.01 | 2.78 2.78", "O9 | 0.04 2.65 1.67 | -0.01 0.01 0.03 | 0.00 0.00 | -1.35 -1.36", "Hf4 | 1.61 -3.29 -1.72 | 0.07 0.08 0.07 | 0.00 0.01 | 2.77 2.77", "Hf5 | 3.34 -3.59 1.45 | 0.02 0.01 -0.08 | 0.00 0.01 | 2.78 2.77", "Hf6 | 3.83 -0.54 -1.24 | -0.03 -0.09 0.02 | 0.00 0.01 | 2.75 2.77", "O10 | 3.15 -2.12 -2.52 | 0.03 0.03 -0.17 | 0.00 0.00 | -1.42 -1.41", "Hf7 | 2.02 -1.02 -4.28 | 0.03 -0.01 -0.01 | 0.00 0.00 | 2.78 2.77"]}, "curves_in_HSE06": {"columns": "x | Q in u½Å | the cell's energy in eV above its own minimum, of Si_Hf–F_i(-1) | of Si_Hf–F_i(-2). Brackets mark a point that the curve leaves out, as one charge's electrons are changing their state there or before it, and a dash one that wasn't obtained.", "points": ["-0.37 | -2.11 | 2.660 | (3.820)", "-0.30 | -1.68 | 1.450 | (2.610)", "-0.21 | -1.20 | 0.632 | (1.791)", "-0.15 | -0.84 | 0.276 | (1.433)", "0.00 | 0.00 | 0.000 | (1.142)", "0.14 | 0.80 | 0.146 | (1.162)", "0.29 | 1.61 | 0.455 | 0.997", "0.43 | 2.41 | 0.808 | 0.716", "0.57 | 3.22 | 1.146 | 0.434", "0.71 | 4.02 | 1.448 | 0.204", "0.86 | 4.82 | 1.719 | 0.054", "1.00 | 5.63 | 1.981 | 0.000", "1.23 | 6.94 | 2.475 | 0.156", "1.46 | 8.19 | 3.128 | 0.609", "1.69 | 9.49 | 4.082 | 1.404", "1.93 | 10.84 | 5.443 | 2.607"]}, "host_crystal": {"primitive_cell_Å": ["5.1136 0.0000 -0.0068", "0.0000 5.1816 0.0000", "-0.8647 0.0000 5.2237"], "supercell_matrix": [[-1, 2, -1], [1, 2, 1], [2, -1, -1]], "nearest_image_Å": 12.4, "means_over_directions_in_r²SCAN": {"optical_permittivity": 4.55, "static_permittivity": 17.6, "mean_longitudinal_optical_phonon_meV": 83}, "masses_of_one_band_and_valley_in_HSE06": {"electron": {"density_of_states": 1.6, "harmonic_mean": 1.3}, "hole": {"density_of_states": 3.1, "harmonic_mean": 2.7}}}, "notes_on_the_results": {"notes_with_values_in_HSE06_unless_they_name_another_method": ["This Si_Hf–F_i(-1) lies 0.54 eV above the lowest that was found at that charge, and so is metastable. The level between the two charges' lowest states is at 5.44 eV from the valence band's edge.", "Si_Hf–F_i(-2) is never the lowest charge (a negative U), by at least 0.18 eV: -1 and -3 are equal at 5.26 eV from the valence band's edge.", "In HSE06, DD-r²SCAN, HISS and r²SCAN the level stops moving along the line before it reaches the valence band. An excited state, which an extended curve may follow, or other motions could still take it there, so this doesn't show that holes are captured slowly.", "In HSE06, DD-r²SCAN, HISS and r²SCAN an atom moves by over 0.6 Å, so one straight vibration describes the change only roughly."]}, "run_times": ["HSE06 relaxation and search for lower electronic states in our DFT code, 4 runs (145 atoms): 30 to 54 s each on one H100.", "HSE06 in our DFT code: both charges' relaxations, the points of both curves, and the searches for lower electronic states (145 atoms): 282 s on one H100.", "HSE06 relaxation of the perfect supercell, and band edges in the primitive cell, in our DFT code (144 atoms): 19 s on one H200.", "HSE06 electron–phonon couplings with the band edges in our DFT code (145 atoms): 129 s on one H100.", "DD-r²SCAN in our DFT code: both charges' relaxations, the points of both curves, and the searches for lower electronic states (145 atoms): 383 s on one H100.", "DD-r²SCAN relaxation of the perfect supercell, and band edges in the primitive cell, in our DFT code (144 atoms): 26 s on one H200.", "HISS in our DFT code: both charges' relaxations, the points of both curves, and the searches for lower electronic states (145 atoms): 321 s on one H100.", "HISS relaxation of the perfect supercell, and band edges in the primitive cell, in our DFT code (144 atoms): 49 s on one H200.", "r²SCAN in our DFT code: both charges' relaxations, the points of both curves, and the searches for lower electronic states (145 atoms): 1,882 s on 32 vCPUs (AMD EPYC 9755).", "r²SCAN relaxation of the perfect supercell, and band edges in the primitive cell, in our DFT code (144 atoms): 21 s on 32 vCPUs (AMD EPYC)."]}